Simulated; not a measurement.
{"formula": "RaCoF6", "space_group": "P-1", "property": "effective masses", "method": {"name": "r²SCAN+U without spin–orbit coupling or phonons, as the bare bands' conductivity masses, averaged over each edge's carriers at 300 K", "program": "The DFT code and BoltzTraP2 26.3.1"}, "notes": ["A carrier's mass is the harmonic mean over directions.", "The distance to the next band is the least at one k-point, among the states within 0.1 eV of the edge.", "The moments are held in their order, which a real crystal may have lost at 300 K. Another order, even of nearly the same energy, can halve or double a heavy mass.", "Values are capped at 50 mₑ. A heavier mass is only rough, and the interpolation's noise can make it far too light.", "These masses can depend strongly on the U, and with the same U two codes differed by a quarter in one of our tests. Real carriers in such a crystal may hop as small polarons, which are left out.", "The remaining notes are on the crystal's structure and ground state.", "The crystal's structure is within 0.1 Å of space group R-3.", "Nearly all the compounds of Ra from which the hull is built are copies of like elements' compounds, so a missing competing phase is likelier than usual.", "In our tests on five chlorides and bromides, the gap in r²SCAN with a U was up to 1.5 eV too narrow. We have tested no fluoride, whose gap may be several eV too narrow.", "r²SCAN+U can choose the wrong magnetic order, or give one to a crystal that really has none.", "With a U, an order of the d orbitals can distort a crystal far more than it really does."], "caution": "Some of these results are doubtful; see the notes after them.", "structure": {"cell": {"a": 4.845, "b": 4.898, "c": 4.902, "alpha": 98, "beta": 97.88, "gamma": 98.02}, "sites": [["Ra", "1a", 0, 0, 0], ["Co", "1h", 0.5, 0.5, 0.5], ["F", "2i", 0.2014, 0.573, 0.2823], ["F", "2i", 0.2829, 0.2016, 0.5726], ["F", "2i", 0.4271, 0.7181, 0.7985]], "relaxed_in": "r²SCAN+U (U = 2.3 eV on Co)", "starting_structure": "a guess, made by putting other elements into another crystal's structure, with its cell estimated from like compounds, by learned potentials and a fit to DFT's volumes"}, "values": {"electron_mass_mₑ": "over 50", "electron_masses_by_direction_mₑ": {"at 11° from the normal to the ab plane": 39, "at 14° from [1−10]": "over 50", "at 17° from [110]": "over 50"}, "electron_density_of_states_mass_mₑ": 16, "effective_density_of_conduction_states_at_300_K_per_cm3": 1.6e+21, "distance_to_the_next_conduction_band_of_its_spin_eV": 0.38, "hole_mass_mₑ": 11, "hole_masses_by_direction_mₑ": {"at 4° from c": 4.2, "at 13° from [110]": 34, "at 11° from [1−10]": "over 50"}, "hole_density_of_states_mass_mₑ": 16, "effective_density_of_valence_states_at_300_K_per_cm3": 1.6e+21, "distance_to_the_next_valence_band_of_its_spin_eV": 0.0}, "ground_state": {"method": "r²SCAN+U", "program": "dft", "energy_above_hull_meV_per_atom": 0, "magnetic_order": "antiferromagnetic"}, "notes_on_the_results": {"notes": ["Electrons: 39.4 mₑ at 11° from the normal to the ab plane, 53 at 14° from [1−10] and 91 at 17° from [110], with a harmonic mean of 54. Their density-of-states mass, with all bands and valleys, is 15.7 mₑ. At the edge's own wavevector, the next band of its spin lies 0.48 eV higher. Among the states within 0.1 eV of the edge, that vertical distance falls to about 0.38 eV.", "Holes: 4.23 mₑ at 4° from c, 34.1 at 13° from [110] and 67 at 11° from [1−10], with a harmonic mean of 10.7. Their density-of-states mass, with all bands and valleys, is 15.7 mₑ. At the edge's own wavevector, the next band of its spin lies 0.26 eV lower. Among the states within 0.1 eV of the edge, that vertical distance falls to zero.", "The gap of these bands, 2.18 eV, is well under HSE06's, 3.78, but HSE06 can overstate the gaps of such compounds, so either may be the nearer.", "The magnetic cell is twice as large as the crystal's primitive cell. That folds the bands, so the next band can be the same one, brought from another wavevector.", "The remaining notes are on the crystal's structure and ground state.", "The crystal's relaxation began in space group R-3 with 8 atoms in the primitive cell, and didn't keep that symmetry."], "on_the_method": {"known_error": "We have no test on magnets or on bands as narrow as its electrons' and holes', whose masses depend strongly on the functional and the U, and whose real carriers often hop as small polarons."}}, "run_times": {"this_property": ["r²SCAN+U single point with band energies, 6 runs (16 atoms, 192 k-points, spin-polarised): from 2.0 min (bands at 27 k-points) to 2.9 min (bands at 303 k-points) on 16 vCPUs (Intel Xeon), summing to 14 min.", "BoltzTraP2, band interpolation and Boltzmann transport (16 atoms, 12 bands, 421 irreducible k-points): 10 s on 4 vCPUs (AMD EPYC).", "Together these used 3.7 vCPU-hours."]}}